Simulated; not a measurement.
{"formula": "La3Ni3Bi4", "space_group": "I-43d", "property": "Bader charges", "method": {"name": "r²SCAN, with Bader's analysis of the density", "program": "our DFT code", "known_error": "In our tests on over 100 crystals, our DFT code's and VASP's mean charges of an element differed by 0.01 e in the median, and by about 0.3 e at most, in perchlorates, where our DFT code's match a calculation with all the electrons."}, "notes": ["A Bader charge is not an oxidation state: in a salt it's usually smaller, and in an alloy it also counts how the atoms share the space.", "Our own script averages the atoms' charges, and gives any maximum of the density on a bond between two like atoms of a non-metal or metalloid to those atoms.", "Electrons between the atoms, as in an electride, count as an atom's unless the density has a maximum there.", "The values leave out spin–orbit coupling."], "values": {"mean_charges_e": {"La": 1.44, "Ni": -0.55, "Bi": -0.67}, "mean_basin_volumes_Å3": {"La": 22.6, "Ni": 17.1, "Bi": 31.9}}, "structure": {"cell": {"a": 9.957}, "sites": [["La", "12a", 0.375, 0, 0.25], ["Ni", "12b", 0.875, 0, 0.25], ["Bi", "16c", 0.0752, 0.0752, 0.0752]], "relaxed_in": "r²SCAN", "starting_structure": "a calculated one from the Materials Project"}, "ground_state": {"method": "r²SCAN", "program": "our DFT code", "energy_above_hull_meV_per_atom": 83, "magnetic_order": "none"}, "run_times": {"this_property": ["Our DFT code, r²SCAN single point with Bader charges (20 atoms, 6×6×6 k-mesh): 2.2 min on 4 vCPUs (Intel Xeon)."]}}